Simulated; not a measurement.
{"property": "how strain changes a hop's barrier", "host": "zinc-blende GaAs", "formula": "GaAs", "defect": "an interstitial Mo", "symbol": "Mo_i", "method": "Plane-wave PAW DFT, in a supercell of 256 sites with one k-point away from Γ, Gaussian smearing of 0.01 eV and no symmetry, at 0 K and without vibrations, dispersion or spin–orbit coupling. The starts are the lowest form and the highest saddle of the lowest path for long-range travel that a search with elastic bands had found in r²SCAN, without strain and with an older build. r²SCAN relaxed the atoms to 0.005 eV/Å without strain, and to 0.01 at each strain of the series. The saddle, to twice those forces, came from a minimum-mode search that tested its curvature and order once but not its ends, and was mostly followed by relaxations across that mode and our own Newton steps along it. HSE06 and PBEsol each moved the atoms again, without strain. Each method has its own lattice and elastic constants, and its cutoff's middle is 450 eV in r²SCAN, 390 eV in HSE06 and 390 eV in PBEsol. Each relaxed cell was searched for lower electronic states, with an open shell's net spin held. A strained one starts from the unstrained structure and magnetic order, so another form may come lower under strain. Dipoles come from the stress less the perfect supercell's, averaged over the defect's own symmetry. Charged formation energies have Kumagai and Oba's correction, with r²SCAN's static permittivity and its slope in the strain. Their dipoles take the band edge's own slope, in place of the program's estimated offset. A barrier is a plain difference of energies.", "known_error": "This kind missed its check against measurements. The main methods missed five measured migration volumes, all small, by 93% of their mean size on average. Only one was in a host with a gap, germanium, where r²SCAN has the right sign but over twice the size. No saddle's anisotropy was checked. A migration volume can depend on the supercell's size, mostly in oxides and Ge. In r²SCAN a larger supercell changed 13 of 77 migration volumes by over 10% and 0.5 Å³, with a median of 19% among those. Ten of them were among the 32 in oxides, and two among the five in Ge.", "definitions": "Strain and stress are positive in tension. The conventional cell's a lies along x and its b in the plane of x and y, and tensors are listed as xx, yy, zz, yz, xz and xy. The elastic dipole is minus the formation energy's slope in the strain, with the atoms' chemical potentials fixed. The relaxation volume is that energy's slope in the pressure, where 1 Å³ is 6.24 meV/GPa. It's the crystal's change of volume at a fixed number of sites. An atom's listed neighbours are only its nearest, and may leave out bonds that are over about a tenth longer. A charged defect's values depend on where its electrons go, and have the Fermi level tied to the valence band's top unless they name the conduction band. Where a strain splits either edge, dipoles and slopes take its mean. The barrier is the saddle's energy over the lowest form's, which needn't lie beside it, and leaves out the defect's formation. The migration dipole is the saddle's less the mean over the lowest form's orientations, and a positive migration volume means that pressure raises the barrier. Under biaxial strain the crystal is a film on the named plane with a free face, and under uniaxial stress a bar along the named direction with free sides, both by linear elasticity. Slopes are for the printed orientation under each equivalent plane or direction. The series takes at each sign the one that lowers the energy most, as if the defect could turn, and does so for the form and the saddle separately, so it gives the easiest copy of this hop, which needn't be enough for long-range travel. The barrier's slopes hold only while a strain splits the lowest form's orientations by less than kT.", "notes": ["By the search, a change of spin on the way could lower the barrier.", "This charge needn't be the stable one at a given Fermi level."], "host_crystal": {"space_group": "F-43m", "a_b_c_Å": {"r²SCAN": [5.668, 5.668, 5.668], "HSE06": [5.684, 5.684, 5.684], "PBEsol": [5.659, 5.659, 5.659]}, "volume_per_atom_Å3": {"r²SCAN": 22.76, "HSE06": 22.95, "PBEsol": 22.66}, "bulk_modulus_GPa": {"r²SCAN": 72, "HSE06": 72, "PBEsol": 69}, "elastic_constants_in_r²SCAN_GPa": {"C11": 117, "C12": 50, "C44": 60}, "band_gap_eV": {"r²SCAN": 0.96, "HSE06": 1.28, "PBEsol": 0.43}, "gap_under_pressure_meV_per_GPa": {"r²SCAN": 110.7, "HSE06": 117.0, "PBEsol": 107.0}}, "lowest_form": {"charge": 2, "net_spin_μB": 2, "structure_in_r²SCAN": {"point_group_within_0.04_Å": "3m", "in_words": "One Mo lies between the sites, with 4 Ga at 2.57 to 2.68 Å and 6 As at 2.79 to 2.87 Å. The largest moments, in μB, are 1.39 on Mo.", "nearest_atoms_Å": ["Mo 0.00 0.00 0.00", "Ga 1.48 1.49 -1.48", "Ga -1.52 1.59 1.52", "Ga -1.52 -1.52 -1.59", "Ga 1.59 -1.52 1.52", "As -2.79 -0.01 0.01", "As -0.01 -2.79 0.01", "As -0.01 -0.01 2.79", "As 2.87 -0.03 0.03", "As -0.03 2.87 0.03", "As -0.03 -0.03 -2.87"]}, "Bader_charges_and_volumes_in_r²SCAN": "Mo +0.68 e and 17.3 Å³; the perfect host's As -0.77 e and 28.9 Å³; the perfect host's Ga +0.77 e and 16.6 Å³", "elastic_dipole_eV": {"r²SCAN": [6.2, 6.2, 6.2, 0.4, 0.4, -0.4], "HSE06": [5.6, 5.6, 5.6, 0.5, 0.5, -0.5], "PBEsol": [5.0, 5.0, 5.0, 0.1, 0.1, -0.1]}, "relaxation_volume_Å3": {"r²SCAN": 13.7, "HSE06": 12.5, "PBEsol": 11.6}, "relaxation_volume_with_the_Fermi_level_at_the_conduction_band_Å3": {"r²SCAN": 49.2, "HSE06": 50.0, "PBEsol": 45.8}}, "saddle": {"charge": 2, "net_spin_μB": 2, "structure_in_r²SCAN": {"point_group_within_0.04_Å": "m", "in_words": "One Mo lies between the sites, with 3 As at 2.50 to 2.58 Å, 1 Ga at 2.51 Å and 2 Ga at 2.71 Å. The host's other largest moves are Ga by 0.36 Å. The largest moments, in μB, are 2.16 on Mo.", "nearest_atoms_Å": ["Mo 0.00 0.00 0.00", "As 0.80 0.37 2.33", "As -2.33 0.37 -0.80", "Ga -0.79 2.25 0.79", "As 0.66 -2.40 -0.66", "Ga -0.83 -1.02 -2.36", "Ga 2.36 -1.02 0.83"]}, "Bader_charges_and_volumes_in_r²SCAN": "Mo +0.63 e and 19.1 Å³", "elastic_dipole_eV": {"r²SCAN": [12.5, 14.2, 12.5, -0.7, 1.6, 0.7], "HSE06": [12.0, 13.5, 12.0, -0.4, 1.6, 0.4], "PBEsol": [11.1, 13.1, 11.1, -1.1, 0.8, 1.1]}, "relaxation_volume_Å3": {"r²SCAN": 28.9, "HSE06": 27.8, "PBEsol": 27.3}, "relaxation_volume_with_the_Fermi_level_at_the_conduction_band_Å3": {"r²SCAN": 64.4, "HSE06": 65.3, "PBEsol": 61.5}}, "hop": {"largest_moves_between_its_ends": "Mo by (-1.3, -1.0, 1.5) Å", "barrier_eV": {"r²SCAN": 1.44, "HSE06": 1.48, "PBEsol": 1.55}, "migration_dipole_eV": {"r²SCAN": [6.3, 8.0, 6.3, -0.7, 1.6, 0.7], "HSE06": [6.4, 7.8, 6.4, -0.4, 1.6, 0.4], "PBEsol": [6.2, 8.1, 6.2, -1.1, 0.8, 1.1]}, "migration_volume_Å3": {"r²SCAN": 15.2, "HSE06": 15.3, "PBEsol": 15.7}, "slopes_of_the_barrier": {"meV_per_%_of_biaxial_strain": {"(0 0 1), (1 0 0)": {"r²SCAN": -89, "HSE06": -88, "PBEsol": -87}, "(0 1 0)": {"r²SCAN": -58, "HSE06": -62, "PBEsol": -51}}, "meV_per_%_of_strain_under_uniaxial_stress": {"[1 1 0], [0 1 -1]": {"r²SCAN": -51, "HSE06": -47, "PBEsol": -53}, "[1 -1 0], [0 1 1]": {"r²SCAN": -37, "HSE06": -39, "PBEsol": -32}, "[1 0 -1]": {"r²SCAN": -13, "HSE06": -14, "PBEsol": -16}, "[1 0 1]": {"r²SCAN": -44, "HSE06": -46, "PBEsol": -33}}}, "classical_rates_with_an_assumed_prefactor_of_1e13_per_s": {"at_400_°C": {"log10_of_hops_per_s": {"r²SCAN": 2.2, "HSE06": 1.9, "PBEsol": 1.4}, "factor_at_1_GPa_of_pressure": {"r²SCAN": 0.19, "HSE06": 0.19, "PBEsol": 0.18}, "range_of_the_methods_in_decades": 0.8}}}, "agreement_of_the_methods": "Each of the defect's volumes and slopes has 3 methods. Of the 11 that aren't close to zero, they agree on every sign, and their range is a median 11% of the largest size.", "series_in_r²SCAN": {"hydrostatic_pressure": {"volume_change_%": [-1.5, 0.0, 1.5], "pressure_GPa": [1.13, 0.0, -1.05], "lowest_form": {"mean_distance_from_Mo_to_its_4_nearest_Ga_Å": [2.641, 2.649, 2.658]}, "saddle": {"mean_distance_from_Mo_to_its_3_nearest_As_Å": [2.513, 2.523, 2.533]}, "barrier_eV": [1.548, 1.444, 1.342]}, "biaxial_strain_on_(0 0 1)_unless_another_is_named": {"strain_%": [-2.0, -1.0, 0.0, 1.0, 2.0], "stress_GPa": [-2.68, -1.29, 0.0, 1.2, 2.31], "volume_change_per_unit_strain": 1.15, "lowest_form": {"mean_distance_from_Mo_to_its_4_nearest_Ga_Å": [2.637, 2.642, 2.649, 2.654, 2.658]}, "saddle": {"plane": ["(0 1 0)", "(0 1 0)", null, "(0 0 1)", "(0 0 1)"], "mean_distance_from_Mo_to_its_3_nearest_As_Å": [2.509, 2.516, 2.523, 2.531, 2.539]}, "barrier_eV": [1.566, 1.51, 1.444, 1.362, 1.289]}, "uniaxial_stress_along_[1 1 0]_unless_another_is_named": {"strain_%": [-1.0, 0.0, 1.0], "stress_GPa": [-1.26, 0.0, 1.19], "volume_change_per_unit_strain": 0.56, "lowest_form": {"direction": ["[1 1 0]", null, "[1 -1 0]"], "mean_distance_from_Mo_to_its_4_nearest_Ga_Å": [2.647, 2.649, 2.654]}, "saddle": {"direction": ["[1 0 -1]", null, "[1 1 0]"], "mean_distance_from_Mo_to_its_3_nearest_As_Å": [2.522, 2.523, 2.526]}, "barrier_eV": [1.465, 1.444, 1.395]}}, "run_times": ["r²SCAN relaxation and search for lower states of the perfect supercell, in the DFT code (256 atoms): 281 s on 32 vCPUs (AMD EPYC).", "r²SCAN relaxation and search for lower states, in the DFT code (257 atoms): 1,545 s on 32 vCPUs (Intel Xeon 6975P-C).", "r²SCAN relaxations and searches for lower states under strain of the perfect supercell, in the DFT code, 6 runs (256 atoms): 473 to 864 s each on 32 vCPUs (AMD EPYC).", "r²SCAN relaxations and searches for lower states under strain, in the DFT code (257 atoms): 10,035 s on 32 vCPUs (Intel Xeon 6975P-C).", "r²SCAN saddle search and search for lower states, in the DFT code (257 atoms): 6,837 s on 32 vCPUs (Intel Xeon 6975P-C).", "r²SCAN saddle searches and searches for lower states under strain, in the DFT code (257 atoms): 10,694 s on 32 vCPUs (AMD EPYC 9755).", "HSE06 relaxation and search for lower states of the perfect supercell, in the DFT code (256 atoms): 90 s on one H200.", "HSE06 relaxation and search for lower states, in the DFT code (257 atoms): 164 s on one H100.", "HSE06 saddle search and search for lower states, in the DFT code (257 atoms): 167 s on one H100.", "PBEsol relaxation and search for lower states of the perfect supercell, in the DFT code (256 atoms): 171 s on 32 vCPUs (AMD EPYC).", "PBEsol relaxation and search for lower states, in the DFT code (257 atoms): 605 s on 32 vCPUs (AMD EPYC 9755).", "PBEsol saddle search and search for lower states, in the DFT code (257 atoms): 702 s on 32 vCPUs (AMD EPYC 9755)."]}